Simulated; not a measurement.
{"formula": "Sr3Pt5Al6", "space_group": "Pmmn", "property": "orbital make-up of the electronic states", "method": {"name": "r²SCAN, with Löwdin's projections of the states", "program": "our DFT code", "known_error": "In our tests on 61 crystals, our DFT code and VASP agreed within 0.05 eV on a centre and 1 point on a share nine times in ten, but another choice of orbitals often changes a share by 10 to 60% of itself, and typically moves a centre by 0.1 eV, or by 0.3 for an early metal's d and 0.7 for a metal's p."}, "notes": ["Our DFT code projects the states on free atoms' orbitals, made orthogonal by Löwdin's method, and our own script averages over energy, so counts and shares are approximate.", "A shell's centre is the mean energy of the middle 80% of its filled states, over all its element's atoms, and its marks are the means around their 10% and 90% points. Its count includes its share of the bonds, so a formally empty shell has one too.", "Energies are from the Fermi level, and states are counted down to −12 eV, or −17 for Al 3p. A shell may have gaps between its marks, so its centre is a mean and needn't be a level. Weight in a distant band can pull a mark far out, and the centre too.", "Densities of states are of both spins, and are converged to about 5%, except beside narrow peaks and in dips. Those at the Fermi level are averaged over about 0.1 eV, so beside a steep edge they take in its tail.", "The rest of the states lies in shells that aren't named, such as most elements' outer s, or in no orbital, as between the atoms. Most metals' empty p shells aren't projected on, so their neighbours' counts and shares take in part of that weight.", "The empty d shell of Sr is projected on for the shares, and not for the counts.", "The d shell of Sr is wide enough to take in part of the neighbours' states, so its weight at the Fermi level can be too high.", "These states are calculated without spin–orbit coupling, which would split Pt 5d."], "structure": {"origin_choice": 2, "cell": {"a": 4.187, "b": 12.876, "c": 10.711}, "sites": [["Sr", "2a", 0.25, 0.25, 0.2388], ["Sr", "4e", 0.25, 0.594, 0.2516], ["Pt", "2a", 0.25, 0.25, 0.5992], ["Pt", "4e", 0.25, 0.1379, 0.9795], ["Pt", "4e", 0.25, 0.5762, 0.6442], ["Al", "2b", 0.25, 0.75, 0.0119], ["Al", "2b", 0.25, 0.75, 0.5225], ["Al", "4e", 0.25, 0.0775, 0.4904], ["Al", "4e", 0.25, 0.5522, 0.9187]], "relaxed_in": "r²SCAN", "starting_structure": "a calculated one from the Alexandria database"}, "values": {"filled_shells": {"Pt 5d": {"electrons_per_atom": 9.2, "centre_eV": -3.67, "lower_mark_eV": -5.1, "upper_mark_eV": -2.4}, "Al 3p": {"electrons_per_atom": 2.2, "centre_eV": -3.42, "lower_mark_eV": -6.9, "upper_mark_eV": -0.4}}, "states_at_the_fermi_level_per_eV_per_atom": 0.48, "mean_states_per_eV_per_atom_in_ranges_from_the_fermi_level": {"−1.5 to 0 eV": 0.38, "−0.3 to 0 eV": 0.45, "0 to 0.3 eV": 0.47, "0 to 1.5 eV": 0.41}, "shares_at_the_fermi_level_percent": {"Al 3p": 47, "Pt 5d": 18, "Sr 4d": 17, "the rest": 18}, "states_at_the_fermi_level_per_eV_per_atom_of_its_element": {"Sr 4d": 0.38, "Pt 5d": 0.24, "Al 3p": 0.52}}, "ground_state": {"method": "r²SCAN", "program": "our DFT code", "energy_above_hull_meV_per_atom": 57, "magnetic_order": "none"}, "notes_on_the_results": {"notes": ["Within 1.5 eV of the Fermi level the density of states, per eV and atom and averaged over about 0.1 eV, is highest (0.50) at +0.30 eV. Within 1.5 eV of the Fermi level it is lowest (0.23) at −1.25 eV."]}, "run_times": {"this_property": ["Our DFT code, r²SCAN single point with density of states, 2 runs (28 atoms, 108 k-points, 480-point k-mesh for the density of states): 2.0 to 3.3 min each on 16 vCPUs (Intel Xeon).", "Of these, the runs added for the analysis of the shells (methods run: r²SCAN) used 32 vCPU-minutes.", "Of these, the runs added for the analysis of the Fermi level (methods run: r²SCAN) used 53 vCPU-minutes.", "A calculation may also rest on runs that weren't added for it."]}}